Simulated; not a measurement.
{"formula": "RbLiGe", "space_group": "C2/m", "property": "band gap", "method": {"name": "HSE06, without phonons or spin–orbit coupling", "program": "dft", "known_error": "In our tests HSE06 closed several narrow gaps, of up to 0.3 eV, and an optical one of 0.75 eV. A zero can also be false where the real crystal has a lower symmetry."}, "values": {"band_gap_eV": 0.0}, "structure": {"cell": {"a": 7.881, "b": 4.55, "c": 12.118, "beta": 103.03}, "sites": [["Rb", "4i", 0.2301, 0, 0.2022], ["Li", "4i", 0.3406, 0, 0.521], ["Ge", "4i", 0.0343, 0, 0.5986]], "relaxed_in": "r²SCAN+rVV10", "starting_structure": "a calculated one from the Alexandria database"}, "ground_state": {"method": "r²SCAN+rVV10", "program": "dft", "energy_above_hull_meV_per_atom": 51, "band_gap_eV": 0.0, "magnetic_order": "none"}, "notes_on_the_results": {"notes": ["The valence and conduction bands overlap, by at least 0.26 eV.", "The remaining notes are on the crystal's structure and ground state.", "The crystal's relaxation began in space group P-1 with 6 atoms in the primitive cell, and ended within 0.03 Å of the higher symmetry of space group C2/m."]}, "run_times": {"this_property": ["HSE06 single point with band energies (6 atoms, 72 k-points, bands at 11 k-points): 15 s on 16 vCPUs (Intel Xeon)."]}}